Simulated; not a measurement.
{"formula": "KNa3Au2Bi2", "space_group": "Pm", "property": "Bader charges", "method": {"name": "r²SCAN+rVV10, with Bader's analysis of the density", "program": "our DFT code", "known_error": "In our tests on over 100 crystals, our DFT code's and VASP's mean charges of an element differed by 0.01 e in the median, and by about 0.3 e at most, in perchlorates, where our DFT code's match a calculation with all the electrons."}, "notes": ["A Bader charge is not an oxidation state: in a salt it's usually smaller, and in an alloy it also counts how the atoms share the space.", "Our own script averages the atoms' charges, and gives any maximum of the density on a bond between two like atoms of a non-metal or metalloid to those atoms.", "The values leave out spin–orbit coupling.", "The remaining notes are on the crystal's structure and ground state.", "The ground state's two gaps alone don't show whether spin–orbit coupling has inverted the bands.", "Without spin–orbit coupling, the gap in r²SCAN+rVV10 of a compound of Pb, Bi or Po can be far wider than the real one, as it is in PbTe and Bi₂Te₃.", "With spin–orbit coupling a gap in r²SCAN+rVV10 is usually too narrow, unless the bands are inverted, so it needn't be nearer the real one than the gap without."], "values": {"mean_charges_e": {"K": 0.73, "Na": 0.81, "Au": -0.68, "Bi": -0.9}, "mean_basin_volumes_Å3": {"K": 21.2, "Na": 11.3, "Au": 34.7, "Bi": 50.3}}, "structure": {"cell": {"a": 5.933, "b": 5.928, "c": 6.576, "beta": 103.38}, "sites": [["K", "1a", 0, 0, 0], ["Na", "1a", 0.3826, 0, 0.6667], ["Na", "1b", 0.0639, 0.5, 0.3009], ["Na", "1b", 0.6841, 0.5, 0.6203], ["Au", "2c", 0.5425, 0.2527, 0.1533], ["Bi", "1a", 0.8249, 0, 0.4637], ["Bi", "1b", 0.2512, 0.5, 0.8425]], "relaxed_in": "r²SCAN+rVV10", "starting_structure": "a calculated one from the Open Quantum Materials Database"}, "ground_state": {"method": "r²SCAN+rVV10", "program": "our DFT code", "energy_above_hull_meV_per_atom": 18, "magnetic_order": "none"}, "run_times": {"this_property": ["Our DFT code, r²SCAN+rVV10 single point with Bader charges (8 atoms, 168 k-points): 66 s on 4 vCPUs (Intel Xeon)."]}}